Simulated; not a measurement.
{"formula": "Cu13Ge3MoS16", "space_group": "P-43n", "property": "surface energy and work function", "of": {"face": "(1 0 0)", "terminations": ["Cu5Ge (out of Cu7Ge), with 8 S at 1.30 Å, Cu6Ge2Mo at 2.62 Å, 8 S at 3.94 Å, Cu7Ge at 5.26 Å and 8 S at 6.57 Å beneath it as cut", "2 Cu (out of Cu7Ge), with 8 S at 1.26 Å beneath it as cut"]}, "method": {"name": "r²SCAN on a slab", "program": "dft", "known_error": "In our r²SCAN tests, work functions were 0.2 eV too low on average and up to 0.7 (37 faces of 16 crystals), and five elements' mean surface energies within 21% of measurement; compounds' are untested."}, "notes": ["The surface stress is rough: in our test on one face of a metal, it went from 0.8 to 1.9 N/m with the mesh and the thickness.", "The cut shares one plane's atoms unevenly between the two sides, and a face that ends in a whole plane can have very different values.", "The cut breaks 12.6 Cu–S (2.26 to 2.35 Å), 1.8 Cu–Mo (2.72 Å) and 1.8 Ge–S (2.25 Å) bonds per nm², for the two new faces together.", "The slab's two sides differ, so its energy and stress are their means, and any pair of numbers is in the order of the terminations.", "The slab is bare and stoichiometric. A learned potential (PET-OMat) chose its cut and starting positions, from which r²SCAN relaxed it, with its middle held. A reconstruction may have been missed, and no other thickness was tried."], "caution": "Some of these results are doubtful; see the notes after them.", "values": {"mean_surface_energy_J_per_m2": 0.71, "work_function_eV": [4.5, 5.95], "mean_tensile_surface_stress_averaged_over_directions_N_per_m": -0.2, "outer_atoms_move_out_from_slab_middle_A": [{"Cu": {"least": -1.78, "greatest": -0.68}, "Ge": -0.12}, {"Cu": {"least": -1.65, "greatest": -1.0}}]}, "structure": {"cell": {"a": 10.549}, "sites": [["Cu", "6c", 0.25, 0.5, 0], ["Cu", "8e", 0.2472, 0.2472, 0.2472], ["Cu", "12f", 0.2581, 0, 0], ["Ge", "6d", 0.25, 0, 0.5], ["Mo", "2a", 0, 0, 0], ["S", "8e", 0.3759, 0.3759, 0.3759], ["S", "24i", 0.1216, 0.3737, 0.6286]], "relaxed_in": "r²SCAN", "starting_structure": "a measured one from the Crystallography Open Database", "slab": {"atoms": 66, "thickness_A": 10.5, "surface_cell": {"a": 10.55, "b": 10.55, "gamma": 90.0}}}, "ground_state": {"method": "r²SCAN", "program": "dft", "energy_above_hull_meV_per_atom": 0, "magnetic_order": "none"}, "notes_on_the_results": {"notes": ["Relaxing forms new S–S bonds of 2.10 Å.", "It moves Cu atoms by up to 2.0 Å, so the values are of a face that has rearranged, and may no longer end as it was cut.", "Another cut of this face gives 0.67 J/m², as the mean of its two sides.", "The remaining notes are on the crystal's structure and ground state.", "The ground state's Fermi level lies less than 0.1 eV below a gap of about 0.7 eV, with 2 holes between them for every 66 atoms."]}, "run_times": {"this_property": ["The learned potential PET-OMat, first guess at the structure, which DFT may not use (66 atoms): 9 s on 4 vCPUs (Intel Xeon).", "The learned potential PET-OMat, screening and relaxations of candidate slabs, 5 runs: from 10 s (at most 112 atoms) to 4.0 min (at most 165 atoms, 2 faces) on 16 vCPUs, summing to 10 min.", "r²SCAN relaxation in a fixed cell, 6 runs (cell with vacuum): from 5.6 min (132 atoms, 9 k-points, 5 steps) to 15 min (132 atoms, 12 k-points, 7 steps) on 16 vCPUs (Intel Xeon), summing to 54 min.", "r²SCAN single point, 9 runs: from 2.8 min (66 atoms, 36 k-points, cell with vacuum) to 14 min (66 atoms, 216 k-points) on 16 vCPUs (Intel Xeon), summing to 63 min.", "Together these used 34 vCPU-hours.", "These runs were for 6 cuts of its faces together."]}}